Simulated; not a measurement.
{"formula": "C7H6AgNO2", "space_group": "Pna2_1", "property": "effective masses", "method": {"name": "r²SCAN+rVV10 without spin–orbit coupling or phonons, as the bare bands' conductivity masses, averaged over each edge's carriers at 300 K", "program": "The DFT code and BoltzTraP2 26.3.1"}, "notes": ["The layers lie in the ac plane.", "A carrier's mass is the harmonic mean over directions.", "The distance to the next band is the least at one k-point, among the states within 0.1 eV of the edge.", "Coordinates of k are in the reciprocal axes of the conventional cell.", "The remaining notes are on the crystal's structure and ground state.", "r²SCAN+rVV10 puts Cu's and Ag's filled d levels too high, so such a compound's gap is typically 0.6 to 1.1 eV too narrow, and can close."], "caution": "Some of these results are doubtful; see the notes after them.", "values": {"electron_mass_mₑ": 9.7, "electron_masses_by_direction_mₑ": {"along b": 6.8, "along c": 9.6, "along a": 17}, "electron_mass_within_layers_mₑ": 12, "electron_density_of_states_mass_mₑ": 11, "effective_density_of_conduction_states_at_300_K_per_cm3": 9.6e+20, "conduction_bottom_at": "near k = (0.36, 0, 0)", "distance_to_the_next_conduction_band_eV": 0.0, "hole_mass_mₑ": 2.2, "hole_masses_by_direction_mₑ": {"along a": 1.0, "along c": 3.0, "along b": 19}, "hole_mass_within_layers_mₑ": 1.5, "hole_density_of_states_mass_mₑ": 2.4, "effective_density_of_valence_states_at_300_K_per_cm3": 9.4e+19, "valence_top_at": "Γ", "distance_to_the_next_valence_band_eV": 0.0}, "structure": {"cell": {"a": 5.838, "b": 23.654, "c": 4.854}, "sites": [["Ag", "4a", 0.2099, 0.2329, 0.025], ["C", "4a", 0.015, 0.0958, 0.0796], ["C", "4a", 0.0478, 0.8656, 0.7838], ["C", "4a", 0.0928, 0.4144, 0.3336], ["C", "4a", 0.1327, 0.9474, 0.5035], ["C", "4a", 0.1541, 0.3309, 0.6346], ["C", "4a", 0.1547, 0.4527, 0.1314], ["C", "4a", 0.237, 0.3702, 0.413], ["O", "4a", 0.036, 0.6603, 0.2424], ["O", "4a", 0.2145, 0.7893, 0.1972], ["N", "4a", 0.109, 0.1782, 0.3551], ["H", "4a", 0.0338, 0.2023, 0.5058], ["H", "4a", 0.0704, 0.5815, 0.9383], ["H", "4a", 0.0374, 0.486, 0.0723], ["H", "4a", 0.0821, 0.9767, 0.3428], ["H", "4a", 0.1795, 0.1011, 0.9782], ["H", "4a", 0.2567, 0.1622, 0.4386]], "relaxed_in": "r²SCAN+rVV10", "starting_structure": "a measured one from the Crystallography Open Database"}, "ground_state": {"method": "r²SCAN+rVV10", "program": "dft", "energy_above_hull_meV_per_atom": 203, "magnetic_order": "none"}, "notes_on_the_results": {"notes": ["The conduction band comes within 0.02 eV of its bottom at Γ too.", "The remaining notes are on the crystal's structure and ground state.", "Its volume ends 5% smaller than in the measured structure from which it began. The calculation leaves out thermal and zero-point expansion."], "on_the_method": {"known_error": "We have no test on bands as narrow as its electrons', whose masses depend strongly on the functional, and whose real carriers often hop as small polarons, while in our tests the holes' masses of nine semiconductors were 13% off HSE06's."}}, "run_times": {"this_property": ["r²SCAN+rVV10 single point with band energies, 7 runs (68 atoms, 18 k-points): from 12 s (bands at 1 k-point) to 4.8 min (bands at 320 k-points) on 16 vCPUs (AMD EPYC), summing to 13 min.", "BoltzTraP2, band interpolation and Boltzmann transport (68 atoms, 7 bands, 412 irreducible k-points): 6 s on 4 vCPUs (Intel Xeon).", "Together these used 3.5 vCPU-hours."]}}